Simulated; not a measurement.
{"material": "amorphous SiO₂/largely crystalline HfO₂ with an oxide layer of 50% Al and 50% Ta, at 10.9×10¹⁴ cations/cm²", "family": "thinner and thicker dipole layers between amorphous silica and largely crystalline hafnia", "design": {"dopant": "Ta", "codopant": "Al", "share": 50, "cations": 12}, "added_cations_1e14_per_cm2": {"Al": 5.44, "Ta": 5.44}, "method": "Learned potentials made this structure. NEP89 quenched the two films, and PET-MAD relaxed them, and then, with every mass set to 25 u, melted the middle of the stack at 5000 K, held it at 3200 K for 4.5 ps, cooled it to 1400 K in 9 ps and then to 100 K, and relaxed it. r²SCAN at 500 eV (PAW, Γ point, dipole correction) then relaxed it for up to 12 steps, towards 0.12 eV/Å. Atoms tagged 0 stayed where the potentials put them, and those tagged 2 moved as one body. The undoped stacks' and crystalline oxides' values were calculated beforehand in the DFT code, with the same PAW files. A threshold shift is the vacuum step of a blank, which is the same stack with a layer of HfO₂, less this stack's. The blank's layer has as many cations as this one. What HSE06 adds to the blank is taken from a blank with eight. No cell was tested for whether bonds still join the silica to the hafnia.", "check_against_measurements": "At this dose the method failed its check. With La, Al and Y, mean shifts from the blank were 0.37 V off, where predicting no shift gives 0.29, though the three came out in the measured order. From the stack with no layer, which wasn't the check's zero, they were 0.20 V off. The measured values were interpolated or scaled from other doses, and the other elements and quantities are unchecked at this one. Measured with Al alone, in other stacks: +40 mV for each 10¹⁴/cm² (Suarez-Segovia et al., IEEE Electron Device Letters), and +0.12 V for 0.56 nm of its oxide (Zheng et al., IEEE Transactions on Electron Devices, 2022). Measured with Ta alone, in other stacks: about +0.1 V from a cap of unknown dose (Sato et al., VLSI Symposium 2008).", "limits": "There is no silicon channel, gate metal or fixed charge, and the layer was put at the interface by hand. The potentials have no explicit long-range electrostatics. PET-MAD's energies favour large dipoles more than r²SCAN's do, so it probably exaggerates differences between layers. The slab's free faces can set its gap. The melt's height is fixed by an assumed volume for each oxide, which the added thickness mostly repeats.", "note": "This is one small glass. Its step scatters from glass to glass by 0.6 to 1.2 V, depending on the layer, so only the mean of many is a prediction. A state's shares are as the DFT code divides it among the atoms, and another division would give other shares.", "zero_of_the_shifts": "The blank only adds HfO₂ to HfO₂, which should shift nothing, yet its vacuum step lies 0.41 ± 0.05 V from that of the stack with no layer, for an unknown cause. So the zero of these shifts is unsure by about that much, and those from the blank were mostly more negative than the measured ones.", "threshold_shift_of_all_cells_V": {"mean": 0.024, "standard_error": 0.073, "cells": 128, "mean_from_the_stack_with_no_layer": 0.434}, "r2SCAN": {"vacuum_step_hafnia_less_silica_eV": -2.502, "slab_gap_eV": 3.412, "highest_filled_state_shares": {"O": 0.96, "Si": 0.02, "Hf": 0.01, "Ta": 0.0, "Al": 0.01}, "lowest_empty_state_shares": {"O": 0.36, "Si": 0.0, "Hf": 0.14, "Ta": 0.49, "Al": 0.01}, "threshold_shift_V": 1.49, "largest_force_left_eV_per_angstrom": 0.302, "dopants": {"Al": {"effective_coordination_number": 4.28, "oxygen_bond_angstrom": 1.805, "share_of_its_oxygens_on_Si": 0.22, "share_of_its_oxygens_on_Hf": 0.48}, "Ta": {"effective_coordination_number": 4.89, "oxygen_bond_angstrom": 1.923, "share_of_its_oxygens_on_Si": 0.2, "share_of_its_oxygens_on_Hf": 0.5}}, "Si_O_Si_bridges": 41, "oxygens_on_one_Si": 14, "O_O_bonds": 0}, "structure_from_the_learned_potentials": {"cell_angstrom": [10.5, 10.5, 30.0], "elements": "O O Si O O O O O O Si Si O Si Si Si O O O Si O O O Si O O O Si Si O O Si O O O Si O Si O O Si O O O O O Si O Si O Si Si O O Si Si Si O O O O O Si O O O O Si Si O O O O Hf O O Hf Hf O O Hf O O O Hf O O O O O O O O O Hf O O O Hf Hf O O Hf O Hf O O Hf O Hf O Hf O O O Hf O Hf Hf O O O O O Hf Hf O Hf Hf Hf Hf O O O O O O Hf O O O O Hf O O Ta O Al O Ta O O Ta Ta O O O O O O Al O Al O Ta O Al O O O O O O Ta O O O O O Al Al", "tags": "011110111000001011111011111000010110111000100010011000110110111011010101211221211111222112112222112221111222212121111222221121121111112211222222111111111111111111111111111111111111", "positions_angstrom": [[4.499, 5.243, 7.891], [2.058, 2.766, 9.545], [6.328, 7.441, 10.846], [6.411, 6.333, 12.068], [3.487, 8.815, 12.117], [5.368, 9.921, 7.721], [5.618, 2.709, 11.837], [10.424, 1.219, 10.886], [10.385, 6.847, 9.891], [0.792, 3.009, 8.542], [7.914, 2.068, 6.267], [8.447, 5.785, 8.401], [2.76, 0.124, 5.527], [0.438, 2.083, 5.757], [8.823, 6.437, 9.842], [2.792, 8.955, 5.114], [1.36, 4.866, 10.995], [7.767, 7.649, 10.107], [1.066, 6.451, 10.939], [8.701, 5.568, 11.233], [9.626, 9.601, 12.073], [0.823, 3.657, 5.372], [0.857, 8.456, 18.633], [6.02, 1.293, 9.681], [3.966, 4.574, 16.356], [7.997, 2.462, 10.856], [9.248, 3.528, 13.804], [3.788, 9.513, 7.915], [1.086, 4.467, 7.823], [6.609, 2.054, 5.262], [2.963, 7.455, 5.944], [2.611, 8.851, 14.651], [4.731, 3.863, 5.637], [3.828, 4.586, 10.361], [5.001, 5.135, 9.423], [4.02, 1.155, 5.108], [2.513, 3.764, 10.743], [1.331, 0.326, 13.046], [5.483, 8.762, 14.072], [8.201, 5.135, 6.944], [9.337, 1.757, 5.514], [6.716, 5.608, 6.375], [9.96, 3.27, 12.36], [8.079, 3.522, 6.971], [2.84, 0.066, 7.146], [6.01, 0.874, 8.137], [5.357, 6.681, 9.796], [5.057, 2.26, 5.795], [9.622, 5.495, 6.173], [9.59, 2.583, 10.933], [6.457, 2.652, 10.482], [3.342, 8.028, 7.422], [1.396, 0.926, 5.067], [5.08, 5.308, 6.362], [2.727, 8.804, 10.685], [7.884, 5.916, 12.613], [7.493, 1.018, 7.458], [1.356, 9.617, 10.717], [5.921, 8.874, 11.464], [1.676, 6.366, 5.961], [6.211, 4.039, 9.623], [4.918, 9.36, 12.684], [9.998, 3.25, 9.492], [4.261, 6.503, 5.564], [3.607, 9.474, 9.516], [2.375, 7.239, 10.424], [0.707, 5.04, 6.311], [0.445, 10.464, 11.751], [0.707, 1.94, 7.339], [3.235, 6.314, 13.682], [5.08, 1.998, 7.408], [2.823, 2.883, 12.093], [8.967, 4.641, 23.394], [5.501, 10.007, 21.281], [9.074, 5.462, 17.367], [3.715, 2.054, 24.5], [7.215, 2.055, 24.502], [5.392, 4.759, 21.166], [5.464, 6.004, 24.875], [7.305, 0.82, 20.674], [1.949, 10.413, 21.352], [3.932, 7.194, 19.117], [5.506, 7.34, 21.077], [8.809, 3.425, 19.079], [0.211, 8.778, 23.118], [8.968, 3.199, 24.924], [3.715, 8.777, 23.115], [1.415, 5.015, 17.785], [7.095, 4.608, 19.281], [3.719, 6.055, 22.916], [8.102, 9.618, 14.518], [0.114, 4.292, 19.742], [7.209, 8.776, 23.117], [8.96, 9.89, 23.401], [7.213, 6.057, 22.916], [8.96, 0.755, 24.874], [2.04, 5.091, 21.133], [0.058, 5.986, 20.813], [5.463, 9.894, 23.404], [7.219, 3.527, 23.108], [1.964, 3.197, 24.918], [0.115, 0.549, 20.753], [6.832, 1.145, 16.168], [5.416, 3.312, 19.461], [8.817, 4.905, 21.341], [0.215, 6.058, 22.915], [5.468, 4.643, 23.393], [5.464, 0.758, 24.881], [0.212, 7.3, 24.504], [6.794, 10.198, 19.083], [3.713, 7.301, 24.504], [9.042, 1.998, 20.529], [8.959, 8.445, 24.929], [5.597, 1.978, 20.892], [5.36, 8.771, 19.528], [1.068, 7.522, 19.939], [7.187, 6.131, 20.686], [0.213, 2.054, 24.498], [1.963, 6.002, 24.871], [3.717, 3.526, 23.106], [1.963, 0.755, 24.871], [0.211, 0.806, 22.915], [3.767, 9.989, 19.356], [0.525, 1.129, 17.354], [7.21, 7.301, 24.505], [8.932, 10.038, 21.246], [3.065, 6.149, 17.584], [1.963, 9.889, 23.399], [3.497, 9.136, 16.48], [3.888, 6.039, 20.78], [6.768, 7.29, 18.879], [8.948, 6.93, 19.93], [2.048, 0.057, 16.384], [8.46, 2.178, 14.272], [3.721, 0.806, 22.917], [1.963, 8.444, 24.927], [3.771, 0.75, 20.823], [3.708, 4.711, 19.025], [7.21, 0.807, 22.918], [0.215, 3.527, 23.104], [5.46, 8.448, 24.933], [1.967, 4.641, 23.393], [8.964, 6.004, 24.873], [5.466, 3.201, 24.919], [4.28, 2.304, 13.138], [9.119, 0.488, 17.31], [6.95, 7.998, 14.723], [2.212, 2.624, 17.452], [8.419, 7.155, 17.844], [0.651, 10.042, 18.946], [10.246, 4.058, 14.93], [1.607, 7.228, 14.184], [1.87, 3.546, 19.156], [10.031, 8.108, 17.771], [4.924, 4.014, 13.869], [4.712, 0.465, 12.856], [2.099, 8.103, 17.613], [7.136, 2.138, 18.862], [6.258, 6.325, 14.83], [9.29, 8.758, 13.483], [0.728, 6.882, 12.51], [1.256, 10.234, 14.684], [8.282, 7.308, 13.462], [8.494, 0.727, 15.494], [3.742, 2.017, 14.961], [6.132, 0.775, 17.71], [9.989, 3.059, 17.454], [0.216, 8.678, 14.493], [7.642, 7.872, 16.36], [3.287, 2.604, 20.136], [8.074, 4.649, 13.555], [4.037, 7.136, 16.164], [4.608, 5.592, 14.772], [0.887, 1.918, 19.445], [0.019, 0.896, 15.338], [1.12, 6.18, 15.606], [5.17, 9.771, 17.234], [4.878, 2.182, 17.789], [3.743, 2.752, 16.534], [0.026, 4.705, 16.528]]}, "structure_after_r2SCAN": {"cell_angstrom": [10.5, 10.5, 30.0], "elements": "O O Si O O O O O O Si Si O Si Si Si O O O Si O O O Si O O O Si Si O O Si O O O Si O Si O O Si O O O O O Si O Si O Si Si O O Si Si Si O O O O O Si O O O O Si Si O O O O Hf O O Hf Hf O O Hf O O O Hf O O O O O O O O O Hf O O O Hf Hf O O Hf O Hf O O Hf O Hf O Hf O O O Hf O Hf Hf O O O O O Hf Hf O Hf Hf Hf Hf O O O O O O Hf O O O O Hf O O Ta O Al O Ta O O Ta Ta O O O O O O Al O Al O Ta O Al O O O O O O Ta O O O O O Al Al", "tags": "011110111000001011111011111000010110111000100010011000110110111011010101211221211111222112112222112221111222212121111222221121121111112211222222111111111111111111111111111111111111", "positions_angstrom": [[4.499, 5.243, 7.891], [2.069, 2.732, 9.51], [6.302, 7.413, 10.799], [6.37, 6.3, 12.017], [3.378, 8.758, 12.086], [5.368, 9.921, 7.721], [5.47, 2.669, 11.797], [10.222, 1.071, 10.864], [10.369, 6.822, 9.863], [0.792, 3.009, 8.542], [7.914, 2.068, 6.267], [8.447, 5.785, 8.401], [2.76, 0.124, 5.527], [0.438, 2.083, 5.757], [8.814, 6.414, 9.833], [2.792, 8.955, 5.114], [1.331, 4.832, 10.954], [7.763, 7.62, 10.118], [1.073, 6.421, 10.869], [8.681, 5.495, 11.191], [9.537, 9.371, 12.022], [0.823, 3.657, 5.372], [0.388, 8.04, 18.574], [6.002, 1.274, 9.682], [3.552, 4.307, 16.248], [7.924, 2.491, 10.886], [9.034, 3.354, 13.73], [3.788, 9.513, 7.915], [1.086, 4.467, 7.823], [6.609, 2.054, 5.262], [2.963, 7.455, 5.944], [2.578, 8.875, 14.662], [4.731, 3.863, 5.637], [3.807, 4.573, 10.369], [4.975, 5.116, 9.417], [4.02, 1.155, 5.108], [2.492, 3.737, 10.708], [1.143, 0.22, 13.011], [5.409, 8.561, 13.924], [8.201, 5.135, 6.944], [9.337, 1.757, 5.514], [6.716, 5.608, 6.375], [9.907, 3.147, 12.374], [8.079, 3.522, 6.971], [2.84, 0.066, 7.146], [6.01, 0.874, 8.137], [5.335, 6.664, 9.757], [5.057, 2.26, 5.795], [9.622, 5.495, 6.173], [9.52, 2.502, 10.919], [6.388, 2.64, 10.488], [3.342, 8.028, 7.422], [1.396, 0.926, 5.067], [5.08, 5.308, 6.362], [2.664, 8.771, 10.622], [7.808, 5.77, 12.538], [7.493, 1.018, 7.458], [1.27, 9.545, 10.665], [5.837, 8.844, 11.36], [1.676, 6.366, 5.961], [6.181, 4.026, 9.624], [4.848, 9.263, 12.606], [10.004, 3.19, 9.516], [4.261, 6.503, 5.564], [3.572, 9.496, 9.514], [2.368, 7.204, 10.312], [0.707, 5.04, 6.311], [0.295, 10.32, 11.699], [0.707, 1.94, 7.339], [3.312, 6.229, 13.502], [5.08, 1.998, 7.408], [2.722, 2.812, 12.039], [8.353, 4.201, 23.202], [4.847, 9.587, 21.09], [8.41, 5.026, 17.33], [3.101, 1.614, 24.307], [6.601, 1.615, 24.309], [4.752, 4.382, 20.995], [4.85, 5.564, 24.682], [6.744, 0.448, 20.535], [1.38, 9.965, 21.169], [3.43, 6.839, 18.9], [4.918, 6.95, 20.923], [8.181, 3.096, 19.058], [-0.403, 8.338, 22.926], [8.354, 2.759, 24.731], [3.101, 8.337, 22.923], [0.781, 4.719, 17.611], [6.442, 4.231, 19.143], [3.105, 5.615, 22.723], [7.968, 9.377, 14.393], [-0.456, 3.915, 19.578], [6.595, 8.336, 22.924], [8.346, 9.45, 23.209], [6.599, 5.617, 22.723], [8.347, 0.315, 24.681], [1.46, 4.623, 20.95], [-0.518, 5.591, 20.649], [4.849, 9.454, 23.212], [6.606, 3.087, 22.915], [1.35, 2.757, 24.725], [-0.461, 0.153, 20.596], [6.523, 0.893, 16.024], [4.793, 2.918, 19.311], [8.199, 4.424, 21.114], [-0.398, 5.618, 22.722], [4.854, 4.203, 23.2], [4.85, 0.318, 24.688], [-0.402, 6.86, 24.312], [6.329, 9.812, 18.977], [3.1, 6.861, 24.312], [8.482, 1.609, 20.418], [8.345, 8.005, 24.736], [5.006, 1.558, 20.727], [4.856, 8.39, 19.354], [0.61, 7.11, 19.896], [6.566, 5.734, 20.526], [-0.4, 1.614, 24.306], [1.349, 5.562, 24.678], [3.104, 3.086, 22.913], [1.349, 0.315, 24.679], [-0.403, 0.366, 22.722], [3.231, 9.623, 19.027], [0.089, 0.749, 17.325], [6.596, 6.861, 24.313], [8.352, 9.635, 21.084], [2.489, 5.815, 17.273], [1.349, 9.449, 23.207], [3.104, 8.904, 16.633], [3.275, 5.699, 20.56], [6.237, 6.928, 18.747], [8.373, 6.564, 19.864], [1.697, -0.16, 16.442], [8.241, 1.995, 14.159], [3.107, 0.366, 22.724], [1.349, 8.004, 24.734], [3.17, 0.323, 20.596], [3.085, 4.369, 18.861], [6.597, 0.367, 22.725], [-0.398, 3.087, 22.911], [4.846, 8.008, 24.741], [1.353, 4.201, 23.2], [8.35, 5.564, 24.68], [4.852, 2.761, 24.726], [4.133, 2.168, 13.09], [8.741, 0.044, 17.152], [6.809, 7.786, 14.612], [1.701, 2.385, 17.322], [7.903, 6.793, 17.751], [0.106, 9.617, 18.862], [9.927, 3.924, 14.944], [1.73, 7.228, 14.046], [1.332, 3.241, 19.028], [9.595, 7.57, 17.744], [4.771, 3.792, 13.947], [4.699, 0.363, 12.824], [1.592, 7.778, 17.53], [6.593, 1.76, 18.747], [6.086, 6.124, 14.813], [9.252, 8.524, 13.447], [0.755, 6.886, 12.421], [1.091, 10.147, 14.651], [8.246, 7.065, 13.497], [8.199, 0.498, 15.347], [3.322, 1.805, 14.802], [5.764, 0.482, 17.539], [9.367, 2.62, 17.432], [0.172, 8.54, 14.463], [7.32, 7.72, 16.311], [2.77, 2.213, 19.948], [7.857, 4.442, 13.407], [3.743, 6.92, 16.127], [4.429, 5.42, 14.766], [0.411, 1.546, 19.374], [-0.265, 0.73, 15.294], [1.331, 6.114, 15.411], [4.873, 9.472, 17.088], [4.387, 1.837, 17.594], [3.25, 2.501, 16.379], [-0.664, 4.169, 16.636]]}, "run_times": ["melt and quench of 2 cells with the learned potential PET-MAD, 64 runs (180 atoms): 3,320 to 6,117 s each on 4 vCPUs (AMD EPYC, Intel Xeon).", "r²SCAN relaxation, 128 runs (180 atoms): 128 to 906 s each on 16 vCPUs (AMD EPYC, Intel Xeon).", "HSE06 single point, 4 runs (180 atoms): 454 to 671 s each on 16 vCPUs (AMD EPYC)."]}